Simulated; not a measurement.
{"formula": "Ca2RhAl3", "space_group": "P6_3/mmc", "property": "surface energy and work function", "of": {"face": "(1 0 -1 1)", "terminations": ["Al, with Rh at 0.29 Å beneath it as cut", "Ca, with Ca at 0.70 Å and 2 Al at 1.26 Å beneath it as cut"]}, "method": {"name": "r²SCAN on a slab", "program": "dft", "known_error": "In our r²SCAN tests, work functions were 0.2 eV too low on average and up to 0.7 (37 faces of 16 crystals), and five elements' mean surface energies within 21% of measurement; compounds' are untested."}, "notes": ["The surface stress is rough: in our test on one face of a metal, it went from 0.8 to 1.9 N/m with the mesh and the thickness.", "The cut breaks 25.1 Ca–Al (3.16 to 3.27 Å), 8.9 Ca–Ca (3.36 to 3.43 Å), 8.9 Ca–Rh (3.25 Å), 7.2 Al–Al (2.67 to 2.90 Å) and 5.4 Rh–Al (2.69 Å) bonds per nm², for the two new faces together.", "The slab's two sides differ, so its energy and stress are their means, and any pair of numbers is in the order of the terminations.", "The slab is bare and stoichiometric. A learned potential (PET-OMat) chose its cut and starting positions, from which r²SCAN relaxed it, with its middle held. A reconstruction may have been missed, and no other thickness was tried."], "structure": {"cell": {"a": 5.568, "c": 8.801}, "sites": [["Ca", "4f", "1/3", "2/3", 0.0551], ["Rh", "2a", 0, 0, 0], ["Al", "6h", 0.8402, 0.6804, 0.25]], "relaxed_in": "r²SCAN", "starting_structure": "a calculated one from the Open Quantum Materials Database", "slab": {"atoms": 36, "thickness_A": 12.7, "surface_cell": {"a": 5.57, "b": 10.41, "gamma": 74.5}}}, "values": {"mean_surface_energy_J_per_m2": 1.19, "work_function_eV": [3.65, 2.36], "mean_tensile_surface_stress_averaged_over_directions_N_per_m": 1.2, "outer_atoms_move_out_from_slab_middle_A": [{"Al": -0.19}, {"Ca": -0.05}]}, "ground_state": {"method": "r²SCAN", "program": "dft", "energy_above_hull_meV_per_atom": 1, "magnetic_order": "none"}, "notes_on_the_results": {"notes": ["Another cut of this face gives 1.2 J/m², as the mean of its two sides.", "Another cut of this face gives 1.23 J/m²."]}, "run_times": {"this_property": ["The learned potential PET-OMat, first guess at the structure, which DFT may not use (12 atoms): 9 s on 4 vCPUs (AMD EPYC).", "The learned potential PET-OMat, screening and relaxations of candidate slabs, 3 runs (at most 112 atoms): from 57 s (1 face) to 4.8 min (12 faces) on 16 vCPUs (AMD EPYC), summing to 7.2 min.", "r²SCAN relaxation in a fixed cell, 6 runs (cell with vacuum): from 19 s (24 atoms, 49 k-points, 4 steps) to 2.7 min (72 atoms, 16 k-points, 5 steps) on 16 vCPUs, summing to 9.0 min.", "r²SCAN single point, 10 runs: from 20 s (24 atoms, 100 k-points, cell with vacuum) to 2.3 min (72 atoms, 30 k-points, cell with vacuum) on 16 vCPUs, summing to 11 min.", "r²SCAN single point (12 atoms, 800 k-points): 19 s on 4 vCPUs (AMD EPYC).", "Together these used 7.2 vCPU-hours.", "These runs were for 6 cuts of its faces together."]}}